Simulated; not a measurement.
{"material": "amorphous SiO₂/largely crystalline HfO₂ with an oxide layer of 75% La and 25% P", "family": "dipole layers between amorphous silica and largely crystalline hafnia", "design": {"dopant": "La", "codopant": "P", "share": 25}, "added_cations_1e14_per_cm2": {"La": 5.44, "P": 1.81}, "method": "Learned potentials made this structure. NEP89 quenched the two films, and PET-MAD relaxed them, and then, with every mass set to 25 u, melted the middle of the stack at 5000 K, held it at 3200 K for 4.5 ps, cooled it to 1400 K in 9 ps and then to 100 K, and relaxed it. r²SCAN in our DFT code at 500 eV (PAW, Γ point, dipole correction) then relaxed it for up to 12 steps, towards 0.12 eV/Å. Atoms tagged 0 stayed where the potentials put them, and those tagged 2 moved as one body. The undoped stacks' and crystalline oxides' values were calculated beforehand in our DFT code, with the same PAW files. A threshold shift is the vacuum step of a blank, which is the same stack with a layer of HfO₂, less this stack's. In trials with P alone, no chain of bonds joined the silica to the hafnia in 3 of 16 cells. The shift of such a cell is that of two separate faces with the oxide between them, and not of a bonded gate stack.", "check_against_measurements": {"summary": "This method missed its check against measured shifts twice. At first, against the stack with no layer, only three of La, Al, Y, Mg and Sc had the right sign, where four were asked. The blank was brought in after that, and Ti, Ta, Sr and three lanthanides were tried, the last with Y standing in for them in the melt. Differences between layers were then 0.32 V off (root mean square), where 0.25 was allowed and predicting no change gives 0.44. Against the blank, ten of the 11 shifts were too negative, and two of the three measured as positive weren't reproduced. The most negative shift was about twice the largest reported for it, and for the four new elements with negative measured shifts, differences were no better than predicting none. So the check supports a large change's direction, and not its size. Most measured doses are unknown, and two values are inferred from abstracts. The other elements, and the gap, thickness and energy, are unchecked.", "properties": {"threshold shift": {"bar": "missed, with differences between layers 0.32 V off, where 0.25 was allowed and predicting no change gives 0.44, and two of three measured positive shifts not reproduced", "least_change_taken_as_resolved": "0.75 V"}}}, "limits": "There is no silicon channel, gate metal or fixed charge, and the layer was put at the interface by hand. The potentials have no explicit long-range electrostatics. PET-MAD's energies favour large dipoles more than r²SCAN's do, so it probably exaggerates differences between layers. The slab's free faces can set its gap. The melt's height is fixed by an assumed volume for each oxide, which the added thickness mostly repeats.", "zero_of_the_shifts": "The blank only adds HfO₂ to HfO₂, which should shift nothing, yet its vacuum step lies 0.26 ± 0.05 V from that of the stack with no layer, for an unknown cause. So the zero of these shifts is unsure by about that much, and those from the blank were mostly more negative than the measured ones.", "cells": 128, "threshold_shift_V": {"mean": -0.515, "standard_error": 0.074}, "added_thickness_angstrom": {"mean": 3.163, "standard_error": 0.024}, "slab_gap_r2SCAN_plus_HSE06_opening_eV": {"mean": 4.917, "standard_error": 0.051}, "energy_per_cation_from_crystalline_oxide_eV": {"mean": -0.787, "standard_error": 0.031}, "single_cells_shifts_V": [-1.42, -0.55, -0.49, -0.53, -1.13, 1.77, -0.51, -1.7, -0.91, -0.3, 0.81, -0.89, 0.45, -0.97, -0.31, -2.0, -0.8, 0.23, -1.01, -0.84, 0.26, 0.52, -1.28, 0.15, -1.71, -0.5, -0.41, -1.72, -1.92, 0.8, 1.09, -0.42, -2.05, -0.7, -0.19, -1.05, -3.06, -0.48, -0.58, 0.26, -1.88, -0.74, -0.51, -1.01, -0.52, -0.95, -1.54, -0.97, -1.16, 0.24, -0.81, -1.59, -1.78, 0.6, 0.96, 0.7, -0.32, 0.22, -1.15, -1.28, -0.72, -0.57, -0.2, -0.99, -1.25, -0.79, 0.38, -0.4, -0.75, -1.6, 0.28, 1.36, 0.01, -1.39, 0.16, -1.19, -1.02, -0.34, -0.14, -0.01, 0.1, 0.01, -0.01, 0.19, 0.54, -1.61, -0.51, -0.37, 0.88, -1.78, -0.85, -1.06, 1.36, -0.64, -1.19, 0.01, -0.68, -0.89, -0.41, -0.35, -2.11, -1.88, -0.62, -0.23, 0.15, -0.81, 0.2, 0.31, -0.7, -0.08, 0.39, 0.05, -2.38, -0.81, 0.37, 0.17, -0.58, -0.58, -0.77, -0.02, 0.35, -0.77, 0.64, -0.67, 0.28, -0.53, 0.04, -1.28], "report": "Means over 128 cells, each ± its standard error. Of its oxygens, 36% also bind Si and 55% Hf. Its depths have a standard deviation of 2.1 Å.\nP: effective coordination number 3.9, with P–O bonds of 1.54 Å. Of its oxygens, 12% also bind Si and 43% Hf. Its depths have a standard deviation of 1.4 Å.\nAgainst the stack with no layer, Si–O–Si bridges change by −0.9 ± 0.2 a cell, and oxygens on just one Si by +1.9 ± 0.4. Against the blank, whose HfO₂ itself opens about two bridges, they change by +1.2 ± 0.2 and −2.2 ± 0.4.\nThickness added to the stack with no layer: +3.16 ± 0.02 Å. The melt was held 3.20 Å taller, by an assumed 44.1 Å³ for each added cation with its oxygen, so this thickness mostly repeats an input.\nGap of the whole slab: 4.92 ± 0.05 eV, against 5.09 in the blank. It is r²SCAN's mean of 3.92 eV, plus the 1.00 eV that HSE06 adds in 4 of the cells.\nIn r²SCAN the highest filled state lies 94% on O, with 32% in the two unmelted outer layers. In r²SCAN the lowest empty state lies 41% on O, 37% on Hf, 17% on La, with 56% in the two unmelted outer layers. A state's shares are as our DFT code divides it among the atoms, and another division would give other shares.\nEnergy to take in a cation from La₂O₃ (space group 164, relaxed in r²SCAN in VASP) and P₂O₅ (space group 62, relaxed in r²SCAN in VASP): −0.79 ± 0.03 eV. It includes what the fast quench leaves in the glass.\nIn trials with P alone, no chain of bonds joined the silica to the hafnia in 3 of 16 cells. The shift of such a cell is that of two separate faces with the oxide between them, and not of a bonded gate stack.\nr²SCAN's root mean square force on the melted atoms was 0.21 eV/Å before it relaxed them. The largest force left in a cell has a median of 0.11 eV/Å, and is at most 2.53.", "run_times": ["melt and quench of 2 cells with the learned potential PET-MAD, 64 runs (166 atoms): 2,518 to 6,995 s each on 4 vCPUs (AMD EPYC, Intel Xeon).", "r²SCAN relaxation in our DFT code, 128 runs (166 atoms): 120 to 967 s each on 16 vCPUs (AMD EPYC, Intel Xeon).", "HSE06 single point in our DFT code, 4 runs (166 atoms): 465 to 1,938 s each on 16 vCPUs (AMD EPYC, Intel Xeon)."]}